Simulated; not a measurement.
{"formula": "TiRuRhSn", "space_group": "F-43m", "property": "Mössbauer parameters", "of": {"nucleus": "119Sn"}, "method": {"name": "r²SCAN", "program": "dft", "known_error": "In our tests its isomer shifts missed 27 measured ones by 0.12 mm/s on average, and its splittings were typically a quarter off, and too large for tin(II)."}, "notes": ["The parameters are for atoms at rest. Velocities are for the γ ray of 23.87 keV.", "The hyperfine field rests on the calculated magnetic order, leaves out its orbital and dipolar parts, and isn't given as a value. At Sb in Pd₂MnSb it was 15% too large (Phys. Rev. C 13, OSTI 7362589).", "The isomer shift is against CaSnO₃ or SnO₂, from the density at the nucleus by a straight line that is fitted to the measured shifts of 27 sites. How well it ranks similar crystals hasn't been tested.", "The values leave out spin–orbit coupling.", "The remaining notes are on the crystal's structure and ground state.", "The magnetic orders were compared without spin–orbit coupling, which is strong on Ru and Rh, and can change which is lowest.", "r²SCAN can give a metal moments that are too large, or that the real one lacks, and can choose the wrong order."], "caution": "The crystal's structure or ground state is in some doubt; see the notes after the results.", "values": {"sites": {"Sn": {"isomer_shift_mm_per_s": 1.22, "quadrupole_splitting_mm_per_s": 0, "contact_hyperfine_field_T": null}}}, "structure": {"cell": {"a": 6.289}, "sites": [["Ti", "4a", 0, 0, 0], ["Ru", "4c", 0.25, 0.25, 0.25], ["Rh", "4d", 0.75, 0.75, 0.75], ["Sn", "4b", 0.5, 0.5, 0.5]], "relaxed_in": "r²SCAN", "starting_structure": "a calculated one from the Alexandria database"}, "ground_state": {"method": "r²SCAN", "program": "dft", "energy_above_hull_meV_per_atom": 76, "magnetic_order": "ferromagnetic", "kind_of_order_is_decided_in_this_method": false}, "notes_on_the_results": {"notes": ["At Sn the calculation gives a contact hyperfine field of +9.0 T, counted as positive along the crystal's net spin moment.", "By Löwdin's projections, Sn's valence shell holds 1.28 s and 2.97 p electrons. These counts move charge from anions to cations, so they compare only between sites with like neighbours, and to about 0.03 electron. In a few test crystals an s electron was worth about +3.6 mm/s of shift, and a p electron −0.4.", "The remaining notes are on the crystal's structure and ground state.", "The search of magnetic orders also led to another form, with space group I-4m2 and 15.45 Å³ per atom, which is 30 meV per atom lower, and which the energy above the hull doesn't count."]}, "run_times": {"this_property": ["r²SCAN single point with electric field gradients (4 atoms, 25×25×25 k-mesh, spin-polarised): 27 s on 16 vCPUs (AMD EPYC).", "r²SCAN single point with electric field gradients (4 atoms, 18×18×18 k-mesh, spin-polarised): 49 s on 4 vCPUs (AMD EPYC).", "r²SCAN single point (4 atoms, 3,456 k-points, spin-polarised): 50 s on 4 vCPUs (Intel Xeon).", "Together these used 14 vCPU-minutes."]}}